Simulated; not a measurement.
{"formula": "SrCaB5O9Cl·H2O", "space_group": "P1", "property": "refractive index and optical absorption", "method": {"name": "r²SCAN by independent particles, moved to HSE06's gap, without excitons, local fields, phonons or spin–orbit coupling", "program": "dft", "known_error": "In our tests on 54 crystals with direct gaps over 1.2 eV, it missed the refractive index measured below the gap by 3% on average, while Abbe numbers were about a quarter too high, and absorption near the edge was often only half the measured."}, "notes": ["The onsets share the error of HSE06's gap. In our tests on 19 crystals other than halides to which it gave over 6 eV, HSE06 missed the measured gap, mostly an edge of absorption, by 0.65 eV on average, and was usually too narrow.", "The remaining notes are on the crystal's structure and ground state.", "The gap in r²SCAN is typically 20 to 30% too narrow, by our tests."], "caution": "The crystal's structure or ground state is in some doubt; see the notes after the results.", "values": {"refractive_index_at_long_wavelengths": 1.65, "electronic_permittivity": 2.71, "refractive_index_at_589_nm": 1.66, "refractive_index_at_589_nm_by_polarisation": {"at 36° from b": 1.64, "at 40° from c": 1.65, "at 22° from a": 1.68}, "birefringence_at_long_wavelengths": 0.035, "birefringence_at_589_nm": 0.035, "abbe_number": 75, "onset_of_direct_absorption_at_1_per_μm_eV": 7.72, "onset_above_band_gap_eV": 0.58, "onset_of_direct_absorption_at_10_per_μm_eV": 8.37, "direct_absorption_at_589_nm_per_μm": 0, "efficiency_of_an_ideal_solar_cell_0.5_μm_thick_by_direct_absorption_percent": 0.0}, "structure": {"cell": {"a": 6.384, "b": 6.464, "c": 6.621, "alpha": 75.85, "beta": 60.99, "gamma": 60.75}, "sites": [["Sr", "1a", 0.0281, -0.0275, -0.0132], ["Ca", "1a", 0.8871, 0.4576, 0.4484], ["H", "1a", -0.1093, 0.5753, 0.9981], ["H", "1a", 0.1861, 0.4042, 0.9389], ["B", "1a", 0.3522, 0.9789, 0.3301], ["B", "1a", 0.3779, 0.5693, 0.439], ["B", "1a", 0.4911, 0.1296, 0.5397], ["B", "1a", 0.5918, 0.0258, 0.8785], ["B", "1a", 0.9554, 0.8992, 0.4814], ["O", "1a", 0.0365, 0.5427, 0.0333], ["O", "1a", 0.1063, 0.0323, 0.3193], ["O", "1a", 0.1312, 0.6404, 0.4551], ["O", "1a", 0.2855, 0.1394, 0.497], ["O", "1a", 0.3972, 0.109, 0.8036], ["O", "1a", 0.4733, 0.7298, 0.4053], ["O", "1a", 0.5402, 0.3427, 0.4697], ["O", "1a", 0.5494, 0.0113, 0.1018], ["O", "1a", 0.7475, 0.9305, 0.4293], ["O", "1a", 0.8524, 0.9661, 0.7203], ["Cl", "1a", 0.6253, 0.5113, 0.9138]], "relaxed_in": "r²SCAN", "starting_structure": "a calculated one from the Materials Project"}, "ground_state": {"method": "r²SCAN", "program": "dft", "energy_above_hull_meV_per_atom": 0, "magnetic_order": "none"}, "notes_on_the_results": {"notes": ["Every transition is moved up by 1.09 eV, which makes the least direct gap 7.32 eV, as in HSE06. The band gap in HSE06 is 7.15 eV, and without phonons nothing is absorbed between the two.", "The transition across r²SCAN's least direct gap, at Γ, is weak: its Kane energy 2|p|²/m is 0.04 eV, as a mean over polarisations. The first transition at that point whose mean Kane energy is 1 eV or more lies 0.65 eV higher.", "Direct absorption that is under 1 per μm, but can still matter in a thick piece, begins at the least direct gap of 7.32 eV.", "Some polarisation reaches 1 per μm at 7.52 eV, and at 7.97 eV all of them do, a spread of 0.45 eV. The first polarisation lies at 19° from b and the last nearly perpendicular to the ab plane, 84° apart.", "Up to 14 eV, the mean ε₂, smoothed, has a peak of 3.6 at 10.7 eV.", "The remaining notes are on the crystal's structure and ground state.", "The crystal's relaxation moved far from the starting structure."]}, "run_times": {"this_property": ["HSE06 single point with band energies (20 atoms, 3×3×3 k-mesh, bands at 7 k-points): 26 s on 16 vCPUs (AMD EPYC).", "r²SCAN single point with independent-particle optics, 2 runs (20 atoms, 120 k-points): 19 s (1 k-point for the optics, 47 empty bands) and 3.2 min (64 empty bands) on 16 vCPUs (AMD EPYC).", "Together these used 63 vCPU-minutes."]}}